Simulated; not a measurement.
{"formula": "Co8N", "space_group": "Fm-3m", "property": "magnetocrystalline anisotropy and orbital moments", "method": {"name": "r²SCAN with spin–orbit coupling, by second variation with a local stand-in for r²SCAN's exchange–correlation kernel in the spins' response", "program": "dft", "known_error": "We haven't tested its orbital moments against measurements."}, "notes": ["Orbital moments are means over a site's atoms, within atomic spheres, in second variation, and positive where parallel to the atom's spin.", "The finest k-mesh has 432 points, with 62 empty bands and a smearing of 0.1 eV.", "An element's sites are numbered as they come in the structure.", "The remaining notes are on the crystal's structure and ground state.", "r²SCAN can give a metal moments that are too large, or that the real one lacks, and can choose the wrong order.", "r²SCAN puts the magnetic metals Cr, Fe and Co too low in energy beside many of their compounds, so this crystal's energy above the hull may be too high."], "values": {"anisotropy_constant_MJ_per_m3": null, "spin_magnetisation_T": 1.71, "orbital_moments_μB": {"spins along a": {"Co1": 0.081, "Co2": 0.054, "N": -0.003}}}, "structure": {"cell": {"a": 7.171}, "sites": [["Co", "8c", 0.25, 0.25, 0.25], ["Co", "24e", 0.2617, 0, 0], ["N", "4a", 0, 0, 0]], "relaxed_in": "r²SCAN", "starting_structure": "a calculated one from the Open Quantum Materials Database"}, "ground_state": {"method": "r²SCAN", "program": "dft", "energy_above_hull_meV_per_atom": 86, "magnetic_order": "ferromagnetic"}, "notes_on_the_results": {"notes": ["Spin–orbit coupling is added to the collinear state by second variation. In r²SCAN the spin moments within atomic spheres are Co1 2.12, Co2 1.62 μB.", "The crystal and its order are cubic, so to second order in the coupling no direction is favoured. The fourth-order constant that is left isn't calculated. In a metal it is usually some hundredths of a MJ/m³, but can be much more where an atom has a large orbital moment."]}, "run_times": {"this_property": ["r²SCAN single point with force-theorem magnetic anisotropy (9 atoms, 432 k-points, spin-polarised): 36 s on 4 vCPUs (AMD EPYC)."]}}